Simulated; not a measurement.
{"guest": "Cu", "face": "CoAl(110)", "about": "Cu in place of Co, from the face inwards. That bears on whether it gathers at the face of a growing film of CoAl, or is buried in it. The face was cut from the crystal with a = 2.84 Å, with Al and Co outermost. It's the face that NiAl and RhAl have lowest in rev-vdW-DF2, and its surface energy is 5% above that of CoAl's own lowest, (210), at the middle of the film's range of chemical potentials. In r²SCAN+rVV10 a thinner clean slab has a lower magnetic state, which isn't used.", "method": "Plane-wave PAW DFT in VASP 6.6.1, with its usual datasets at 450 eV. rev-vdW-DF2 made the structures, from the proposals of the learned potential PET-MAD. RPBE, BEEF-vdW and r²SCAN+rVV10 are single points on those, with all lengths scaled to each one's own lattice. The face is an ideal one, in a small cell with no other defect, and energies are electronic unless they say otherwise. The slab is Al36Co36, 10.1 Å thick with its lowest 24 atoms held, in a cell of 0.68 nm² by 23.5 Å. Its k-mesh is 3×3 for structures and 4×4 shifted for energies, which are extrapolated from a Gaussian smearing of 0.2 eV, and have a dipole correction. The slab's runs have no spin, and each state was tested for a magnet from one start in rev-vdW-DF2. Against rev-vdW-DF2's, lengths are +1.3% in RPBE, +0.7% in BEEF-vdW, -0.7% in r²SCAN+rVV10. The guest is counted from solid Cu, and the atom that it replaces from ferromagnetic solid Co, which needn't be in equilibrium with this compound.", "search": "One Co atom was replaced in each of 3 of its planes. At each site, PET-MAD relaxed 32 starts up to 1.5 Å off the site, and DFT the lowest one or two that stayed within 2.4 Å of it and left the other atoms on theirs. Any structure in which whole planes of the film had slid was set aside, even if lower, since these values are for the unfaulted film. The guest may be lower between the atoms, on top of the face, or where a neighbour has filled the site, none of which is sought here, and nor is any barrier.", "known_errors": ["Our check against measurements, mostly quoted ones, had only lone atoms in pure metals, with no halogen and only two on a lattice site. It added the interstitials' zero-point energies. For the deepest H's energy against the enthalpy of solution in the bulk, in 14 cases (H), rev-vdW-DF2 was off by a mean 0.11 eV (24% of their mean size), and by 21% in the changes between them, which met our mark. The first figure is 42% in RPBE, 52% in BEEF-vdW and 23% in r²SCAN+rVV10. For the face's state against the deepest, beside the enthalpy of segregation, in 15 cases (C, S, Si and H), rev-vdW-DF2 was off by a mean 0.29 eV (23% of their mean size), and by 56% in the changes between them, which missed our mark. The first figure is 25% in RPBE, 25% in BEEF-vdW and 30% in r²SCAN+rVV10. Those on a lattice site were off by 0.70 eV (50%) and 0.75 eV (79%), against measurements that we had marked beforehand as weak.", "In random samples, the differences between a case's states and tops moved by a mean 0.01 eV (1% of their mean size) and at most 0.10 eV, in 174 cases, with two more k-points each way in rev-vdW-DF2. Lone atoms' formation energies then moved by a mean 0.01 eV (1% of their mean size) and at most 0.14 eV, in 171 cases. The Bader charges' grid wasn't tested.", "Our DFT code, a second code with its own datasets, differed on the energies between states and tops by a mean 0.02 eV (1% of their mean size) and at most 0.14 eV, in 122 cases, and in r²SCAN+rVV10 by a mean 0.02 eV (1% of their mean size) and at most 0.15 eV, in 122 cases. It didn't repeat the formation energies.", "On lattice sites, a larger slab moved those differences in rev-vdW-DF2 by a mean 0.11 eV (13% of their mean size) and at most 0.53 eV, in 18 cases, and the formation energies by a mean 0.09 eV (5% of their mean size) and at most 0.59 eV, in 20 cases.", "Between the atoms, a larger slab moved those differences in rev-vdW-DF2 by a mean 0.08 eV (4% of their mean size) and at most 0.37 eV, in 9 cases, and the formation energies by a mean 0.05 eV (4% of their mean size) and at most 0.20 eV, in 9 cases.", "With three times the starts, on the same potential, 1 of 119 states and 1 of 15 tops were new or over 0.05 eV lower."], "sites": [{"site_under_the_outermost_atoms_Å": 0.2, "the_guest_lies": "in the site", "formation_energy_eV": {"rev-vdW-DF2": -0.11, "RPBE": -0.09, "BEEF-vdW": -0.06, "r²SCAN+rVV10": -0.27, "range": "0.21 eV, 158% of their mean size", "signs": "agree"}, "energy_over_that_at_4.1_Å_eV": {"rev-vdW-DF2": -1.1, "RPBE": -1.04, "BEEF-vdW": -1.09, "r²SCAN+rVV10": -1.23, "range": "0.19 eV, 17% of their mean size", "signs": "agree"}, "in_rev-vdW-DF2": {"move_off_the_site_Å": 0.16, "height_over_the_clean_face's_outermost_atoms_Å": -0.05, "nearest_neighbours_Å": {"Al": [2.51, 2.51, 2.52, 2.52, 2.53, 2.53], "Co": [2.82, 2.82, 2.88, 2.88]}, "bader_charge_e": -1.05, "largest_move_of_a_film_atom_Å": 0.08, "it_and_its_neighbours_Å": "Cu 0.00 0.00 -0.05; Al -1.44 -2.06 0.01; Al 1.44 2.06 0.01; Al -0.48 1.35 -2.12; Al 0.48 -1.35 -2.12; Al 2.43 -0.69 0.01; Al -2.43 0.69 0.01; Co -0.94 2.66 -0.19; Co 0.94 -2.66 -0.19; Co -1.88 -0.67 -2.13; Co 1.88 0.67 -2.13"}}, {"site_under_the_outermost_atoms_Å": 2.1, "the_guest_lies": "in the site", "formation_energy_eV": {"rev-vdW-DF2": 0.57, "RPBE": 0.57, "BEEF-vdW": 0.63, "r²SCAN+rVV10": 0.52, "range": "0.11 eV, 19% of their mean size", "signs": "agree"}, "energy_over_that_at_4.1_Å_eV": {"rev-vdW-DF2": -0.43, "RPBE": -0.38, "BEEF-vdW": -0.4, "r²SCAN+rVV10": -0.45, "range": "0.07 eV, 17% of their mean size", "signs": "agree"}, "in_rev-vdW-DF2": {"move_off_the_site_Å": 0.08, "height_over_the_clean_face's_outermost_atoms_Å": -2.06, "nearest_neighbours_Å": {"Al": [2.5, 2.5, 2.5, 2.5, 2.53, 2.53, 2.64, 2.64], "Co": [2.72, 2.72, 2.81, 2.81, 2.87, 2.87]}, "bader_charge_e": -1.01, "largest_move_of_a_film_atom_Å": 0.15, "it_and_its_neighbours_Å": "Cu 0.00 0.00 -2.06; Al -1.44 -2.04 -2.11; Al 1.44 2.04 -2.11; Al 2.41 -0.68 -2.11; Al -2.41 0.68 -2.11; Al 0.48 -1.36 -4.15; Al -0.48 1.36 -4.15; Al -0.48 1.37 0.14; Al 0.48 -1.37 0.15; Co 1.87 0.66 -0.20; Co -1.87 -0.66 -0.20; Co -0.94 2.65 -2.13; Co 0.94 -2.65 -2.13; Co 1.88 0.67 -4.13; Co -1.88 -0.67 -4.13"}}, {"site_under_the_outermost_atoms_Å": 4.1, "the_guest_lies": "in the site", "formation_energy_eV": {"rev-vdW-DF2": 1.0, "RPBE": 0.95, "BEEF-vdW": 1.02, "r²SCAN+rVV10": 0.96, "range": "0.07 eV, 7% of their mean size", "signs": "agree"}, "in_rev-vdW-DF2": {"move_off_the_site_Å": 0.02, "height_over_the_clean_face's_outermost_atoms_Å": -4.11, "nearest_neighbours_Å": {"Al": [2.49, 2.49, 2.5, 2.5, 2.51, 2.51, 2.51, 2.51], "Co": [2.82, 2.82, 2.82, 2.82, 2.84, 2.84]}, "bader_charge_e": -1.23, "largest_move_of_a_film_atom_Å": 0.07, "it_and_its_neighbours_Å": "Cu 0.00 0.00 -4.11; Al -1.44 -2.04 -4.11; Al 1.44 2.04 -4.11; Al -2.41 0.68 -4.11; Al 2.41 -0.68 -4.11; Al 0.48 -1.36 -6.17; Al -0.48 1.36 -6.17; Al -0.48 1.36 -2.06; Al 0.48 -1.37 -2.06; Co 1.89 0.67 -2.13; Co -1.89 -0.67 -2.13; Co -0.94 2.66 -4.13; Co 0.94 -2.66 -4.13; Co -1.89 -0.67 -6.13; Co 1.89 0.67 -6.13"}}], "run_times": ["rev-vdW-DF2 single points on a crystal at several volumes in VASP, 3 runs (1 to 2 atoms): 338 to 432 s each on 16 vCPUs (AMD EPYC).", "RPBE single points on a crystal at several volumes in VASP, 3 runs (1 to 2 atoms): 24 to 76 s each on 16 vCPUs (AMD EPYC).", "BEEF-vdW single points on a crystal at several volumes in VASP, 3 runs (1 to 2 atoms): 333 to 399 s each on 16 vCPUs (AMD EPYC).", "r²SCAN+rVV10 single points on a crystal at several volumes in VASP, 3 runs (1 to 2 atoms): 81 to 214 s each on 16 vCPUs (AMD EPYC).", "a search with the learned potential PET-MAD, 4 runs (72 atoms): 65 to 71 s each on 16 vCPUs (AMD EPYC).", "rev-vdW-DF2 relaxation of a slab in VASP, with the learned potential PET-MAD choosing the steps, 5 runs (72 atoms): 583 to 1,383 s each on 16 vCPUs (AMD EPYC).", "rev-vdW-DF2 single point on a slab in VASP, with Bader's charges by critic2, 4 runs (72 atoms): 479 to 682 s each on 16 vCPUs (AMD EPYC).", "RPBE, BEEF-vdW and r²SCAN+rVV10 single points on a slab in VASP, 4 runs (72 atoms): 2,814 to 3,252 s each on 16 vCPUs (AMD EPYC, Intel Xeon).", "rev-vdW-DF2 test for spin in VASP, 4 runs (72 atoms): 2,074 to 4,205 s each on 16 vCPUs (AMD EPYC, Intel Xeon)."]}